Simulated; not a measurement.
{"formula": "BaSr2Y2Cu2PtO10", "space_group": "Cm", "property": "magnetic ground state among collinear orders", "method": {"name": "r²SCAN", "program": "dft", "known_error": "On insulators without a U in our tests, it told rightly whether a magnet has a net moment or is an antiferromagnet in 124 of 135, missed measured ordered moments by 0.4 μB on average, and gave an order to 9 of 22 that really have none. Its competing phases and elements may have used one too. Put on one zero, their energies agreed within 0.13 meV per atom in nine of ten, but about one magnetic run in fifty ended in another state."}, "notes": ["The moments are spins alone, and a site's is that within a sphere whose radius is about 0.4 of its atom's shortest bond.", "A label such as Cu1 counts that element's sites, in the structure's order.", "The values with spin–orbit coupling rest on a further run, with no atom moved and the spins started along c. All the others leave it out.", "r²SCAN binds monovalent Cu in oxides too weakly against divalent Cu and the metal, by about 0.1 eV for each Cu atom in our test against measurement. So it makes Cu₂O unstable against CuO and Cu, though the real one is stable."], "caution": "Some of these results are doubtful; see the notes after them.", "values": {"magnetic_order": "ferrimagnetic", "kind_of_order_is_decided_in_this_method": true, "net_moment_μB_per_formula_unit": 0.0, "site_moments_μB": {"Cu1": 0.62, "Cu2": -0.62, "O3": -0.09, "O4": 0.08, "O5": -0.1, "O6": 0.11}, "with_spin_orbit": {"sizes_of_spin_moments_μB": {"Cu": 0.62}}, "without_it_on_the_same_k_points": {"sizes_of_spin_moments_μB": {"Cu": 0.62}}, "list_of_orders": [{"order": "spins opposed in all of the Cu1–Cu2 pairs at 3.10 Å, all at 5.42 Å, all of the Cu1–Cu1 pairs at 5.69 Å and half of the Cu1–Cu2 pairs at 5.88 Å", "energy_meV_per_magnetic_atom": -4.0}, {"order": "the ground state's order (spins opposed in all of the Cu1–Cu2 pairs at 3.10 Å, all at 5.42 Å, none of the Cu1–Cu1 pairs at 5.69 Å and all of the Cu1–Cu2 pairs at 5.88 Å)", "energy_meV_per_magnetic_atom": -3.9}, {"order": "spins opposed in all of the Cu1–Cu2 pairs at 3.10 Å, none at 5.42 Å, all of the Cu1–Cu1 pairs at 5.69 Å and half of the Cu1–Cu2 pairs at 5.88 Å", "energy_meV_per_magnetic_atom": -2.9}, {"order": "parallel spins", "energy_meV_per_magnetic_atom": 0}]}, "structure": {"cell": {"a": 12.286, "b": 5.685, "c": 7.358, "beta": 105.44}, "sites": [["Ba", "2a", -0.0008, 0, -0.0003], ["Sr", "2a", 0.1498, 0, 0.5272], ["Sr", "2a", 0.2979, 0, 0.0523], ["Y", "2a", 0.4597, 0, 0.6546], ["Y", "2a", 0.8386, 0, 0.4002], ["Cu", "2a", 0.5635, 0, 0.3302], ["Cu", "2a", 0.7353, 0, 0.7245], ["Pt", "2a", 0.6481, 0, 0.0279], ["O", "2a", 0.4771, 0, 0.9811], ["O", "2a", 0.8152, 0, 0.0732], ["O", "4b", 0.1328, 0.2703, 0.8111], ["O", "4b", 0.1695, 0.2706, 0.2458], ["O", "4b", 0.3246, 0.2637, 0.6464], ["O", "4b", 0.474, 0.2358, 0.4069]], "relaxed_in": "r²SCAN", "starting_structure": "a calculated one from the Materials Project"}, "ground_state": {"method": "r²SCAN", "program": "dft", "energy_above_hull_meV_per_atom": 14}, "notes_on_the_results": {"notes": ["By their coarse meshes of k-points, the list's energies can be several meV off.", "Its opposed Cu moments are equal, as in an antiferromagnet, and it counts as ferrimagnetic only because no symmetry relates their sites. Spins are opposed in all of the Cu1–Cu2 pairs at 3.10 Å.", "No state is clearly lower than this one, of those found from 13 collinear starts. The list's distances and energies, per Cu, are from rougher runs with fewer k-points, on the structure relaxed from parallel spins. With the full k-points, and relaxed only where that promised a gain, this state lies 3.9 meV per Cu below parallel spins. Relaxing this order promised next to no gain, so its structure is the one to which the parallel start relaxed. The list leaves out further states, from −2.8 up.", "Without a U, the gap in r²SCAN of a compound with moments on an open d shell can be several times too narrow."]}}